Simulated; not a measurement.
{"formula": "PtO2N2", "space_group": "R-3m", "property": "point defect", "of": {"defect": "O vacancy"}, "method": {"name": "r²SCAN+rVV10 supercell at one k-point, searched from several starting structures in PBEsol, corrected for its size, and set against HSE06's band edges", "program": "VASP 6.6.1, with our DFT code for the band edges and the permittivity, and pydefect 0.10.1 for the correction", "known_error": "Seven anion vacancies' levels were 0.6 eV from measured ones on average; formation energies were 0.5 eV off for Schottky and Frenkel pairs, nearly all in halides, and a like calculation of neutral oxygen vacancies was 0.8 eV off."}, "notes": ["Charges from +2 to −2 were calculated, in a supercell of 65 atoms whose images lie 10.2 Å apart. There, at one mean-value k-point, away from Γ, VASP relaxed twelve defect structures with PBEsol, and then, with r²SCAN+rVV10, the best at each charge that the defect held. A relaxation stops, often at its first step in the second functional, once it is predicted to gain under 4 meV more in the first or 8 meV in the second, and that gain is counted. One that runs out of steps may have up to 50 meV left. The size correction (after Kumagai and Oba) uses a static permittivity of 2.6 to 7.6 by axis.", "The remaining notes are on the crystal's structure and ground state.", "In our tests on compounds of Rh, Ir, Pd, Pt or Au with oxygen or a halogen, the gap in r²SCAN+rVV10 was typically 30 to 50% narrower than HSE06's, which may itself be too wide."], "caution": "Some of these results are doubtful; see the notes after them.", "structure": {"cell": {"a": 3.134, "c": 23.612}, "sites": [["Pt", "3a", 0, 0, 0], ["O", "6c", 0, 0, 0.2942], ["N", "6c", 0, 0, 0.4768]], "relaxed_in": "r²SCAN+rVV10", "starting_structure": "a calculated one from the Alexandria database"}, "values": {"host_band_gap_eV": 3.35, "stable_charges": [0, -1, -2], "transition_levels": [{"charges": "0/-1", "above_valence_band_eV": 2.33, "below_conduction_band_eV": 1.02}, {"charges": "-1/-2", "above_valence_band_eV": 3.31, "below_conduction_band_eV": 0.04}], "formation_energy_with_fermi_level_at_valence_band_top_eV": {"0": 1.46, "-1": 3.78, "-2": 7.09}, "formation_energy_with_fermi_level_in_mid_gap_eV": 1.46, "growth_for_these_energies": {"chemical_potentials_from_elements_at_0_K_eV": {"O": -0.94}, "in_equilibrium_with": ["the phases into which the crystal would decompose, in its place", "solid PtO₂ from the Materials Project", "solid Pt₃O₄ from the Materials Project"]}, "unpaired_electrons": {"0": 0, "-1": 1, "-2": 2}, "capture_of_a_carrier": {"charge_before": -1, "captures": "hole", "zero_phonon_line_eV": 2.33, "relaxation_energy_eV": 0.36, "mean_phonon_energy_meV": 44, "huang_rhys_factor": 8.1, "classical_barrier_to_nonradiative_capture_eV": 2.68, "emission_peak_if_radiative_eV": 1.97, "emission_width_at_300_K_eV": 0.36}}, "ground_state": {"method": "r²SCAN+rVV10", "program": "our DFT code", "energy_above_hull_meV_per_atom": 73, "magnetic_order": "none"}, "notes_on_the_results": {"notes": ["Aligned by the mean electrostatic potential, HSE06's valence-band top lies 0.92 eV below r²SCAN+rVV10's, and its conduction-band bottom 0.49 eV above r²SCAN+rVV10's, whose gap is 1.94 eV with the supercell's settings. These values leave out spin–orbit coupling, which widens the ground state's gap by 0.02 eV. Unless it is said below, a deep level stays put while those edges move, so its depth changes by that edge's shift.", "At a charge of 0, its 3 nearest Pt (at first 2.03 Å away) move about 0.05 Å inwards. At a charge of −1, with one unpaired electron and 77% of the atoms' spin on two Pt and two O, its 3 nearest Pt (at first 2.03 Å away) move about 0.05 Å inwards. At a charge of −2, with two unpaired electrons and 90% of the atoms' spin on three Pt and three O, its 3 nearest Pt (at first 2.03 Å away) move about 0.05 Å inwards.", "By these energies the crystal can't form from N₂ and O₂ at 1000 K and 1 bar (−1.03 eV for N and −1.10 eV for O), so, of the growths that its competing phases allow, the one that needs the least of those gases is taken, whether or not it is the best. These energies put the crystal 54 meV per atom above its competing phases of other formulas, so it is taken as level with them, which narrows the chemical potentials' range or fixes them.", "At a charge of −1 the defect can capture a hole from the valence-band top, which frees 2.33 eV. The atoms then move, by 1.7 amu^½ Å in mass-weighted distance, and give 0.36 eV to phonons, so the emission peaks at 1.97 eV. Of that relaxation, 0.07 eV is the correction for the cell's size, mostly for the ions' polarisation beyond it. The motion and its forces are only those within the cell. By the forces that set off that motion, the phonons' mean energy is 44 meV, and so the Huang–Rhys factor is 8.1. That makes the band 0.30 eV wide at half its height in the cold, and 0.36 eV at 300 K. The two states' parabolas cross 2.7 eV up, which is the classical barrier to capture without light. Any error in HSE06's gap passes into these energies. Stiff modes rule the phonons' mean energy, so the Huang–Rhys factor is a lower bound. In our tests in GaN, this method's emission peaks were 0.15 to 0.9 eV too low.", "That near the conduction-band bottom, and at so high a charge, (−1/−2) may not lie in the gap at all, given the error of the correction for the cell's size.", "No growth is in equilibrium with so unstable a crystal. Its own atoms' chemical potentials are on average 0.05 eV higher than those that are used, and one element's may be many times that, which would shift the formation energies, but not the levels.", "The level (−1/−2) lies inside r²SCAN's own conduction band, and would leave the gap if it moved with that edge to HSE06's. By this method, the last electron at a charge of −2 is bound hardly more deeply, if at all, than one that traps itself in the perfect crystal, which gains 0.30 eV with its self-interaction avoided. So it may belong or pass to the host, and that charge may not be stable. Each charge's spin was chosen at a k-point that splits degenerate levels, and in PBEsol unless another came close there, so a higher one may be the true one. In such a compound of Pt, HSE06's gap may be too wide as well as too narrow, and the levels' depths err with it. The edges' error also passes into the formation energies of charged states, and of those with a shallow or localised carrier."]}, "run_times": {"this_property": ["Our DFT code, r²SCAN single point, 2 runs (5 atoms): 5 s (169 k-points) and 7 s (722 k-points) on 4 vCPUs (AMD EPYC).", "Our DFT code, r²SCAN single point with band energies, 4 runs (5 atoms): from 5 s (169 k-points, bands at 15 k-points) to 6 s (169 k-points, bands at 42 k-points) on 4 vCPUs (AMD EPYC), summing to 22 s.", "Our DFT code, HSE06 single point with band energies (5 atoms, 169 k-points, bands at 4 k-points): 29 s on 16 vCPUs (AMD EPYC).", "Our DFT code, r²SCAN DFPT Γ-point phonons, permittivity and Born charges with their ground state (5 atoms, 338 k-points, further k-points of its own for the field's response): 12 s on 16 vCPUs (AMD EPYC).", "pydefect, finite-size charge corrections, 13 runs: 2 to 4 s each on 4 vCPUs, summing to 38 s.", "Its runs, timed or not, include those on the perfect crystal, and any on an element, but not those behind its hull of competing phases."]}}